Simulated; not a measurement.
{"fragment": "(CH3)3CNH2", "formula": "C4H11N", "covered_by": "CH2CHCH2*, 3 in the cell, or 2.9 a nm²", "face": "Ir(111)", "about": "Part of a network of reactions for the thermal atomic layer deposition of Ir on itself. The slab was cut from the crystal at rev-vdW-DF2's lattice (a = 3.859 Å), and is 11.1 Å thick, with its lowest 67% of atoms held. In rev-vdW-DF2's tests of this slab with Cl, CO and an adatom, a finer k-mesh than the energies' moved an energy of adsorption by up to 0.02 eV (1.0%), a wider cell (where the site was the same) by 0.05 eV (2.3%), and more held layers by 0.06 eV (2.9%), where the percentages are of those energies' mean size.", "method": "Plane-wave PAW DFT in our DFT code. rev-vdW-DF2 made the structures and vibrations, from starts that learned potentials proposed, and r²SCAN+rVV10, optB88-vdW and RPBE are single points on those structures. optB88-vdW is close kin to rev-vdW-DF2, so their agreement shows little. RPBE has no dispersion, so it binds large fragments too weakly, to the slab and to each other. A star marks what is adsorbed. Energies are electronic, with no zero-point energy unless they say so. PET-MAD ran with D3 dispersion. The slab is Ir96, with its lowest 64 atoms held, in a cell of 1.03 nm² by 30 Å, with a dipole correction. Its k-mesh is 2×2 shifted for structures and 3×3 shifted for energies, which are extrapolated from a Gaussian smearing of 0.2 eV. Each energy had a search for lower electronic states. rev-vdW-DF2's also tested for a magnet, and the other methods have spin only where it found one. In a bond or a structure the slab's atoms are marked (s) and the layer's (l), and z is from the slab's highest atom under the layer alone. Atoms count as bonded within 1.22 times the sum of their covalent radii plus 0.1 Å, and hollows of different stacking aren't told apart. Wavenumbers are with the slab held still, so by the reduced mass the stretch of a bond to one of its atoms is too low, by up to about half where that atom is much the lighter. The layer is held still too, so the stretch of a heavy atom's bond to one of its light atoms can be several times too low. The layer's copies are spectators, and whatever the equation names is added to them. Every structure has that same count, which stay whole on the slab but are arranged anew, and its energy is taken against the layer alone, as its own search arranged it, which needn't be the lowest way. What is added can squeeze the spectators into the rest of a small cell, which can cost more than on a wide face at this coverage. Only a metal atom that is added, bare or in a complex, may bond to spectators, and not if one of its ligands is their like. Any other bond to one counts as another species, and so as another step. Whether such a layer would form, or last at a process's temperature, isn't tested here.", "the_layer_alone_in_rev-vdW-DF2": {"copies_by_their_bonds": {"C to 1 Ir (×3)": 3}}, "known_errors": ["Against 9 binding energies of H, O and small molecules on Ru, Rh and Ir, derived from measurements, the mean absolute error was 0.33 eV (29% of the mean size) in rev-vdW-DF2, 0.49 (43%) in r²SCAN+rVV10, 0.33 (29%) in optB88-vdW and 0.29 (25%) in RPBE. In rev-vdW-DF2, all of them were too strong. RPBE's error is mostly that of NH₃ and two alkanes, which it binds too weakly or not at all. In rev-vdW-DF2, 7 differences between them of over 0.2 eV (0.61 on average) were 25% off, and 100% had the right sign. So rev-vdW-DF2 missed our pass mark (0.2 eV and 25%, with differences under 50% off and 85% right in sign). Trends between faces are barely tested. No measured case had a halogen, a precursor or a large ligand, or was on Mo or a compound.", "That check is of clean faces. Among spectators only two values were checked, water's binding among O on Ru and CO's barrier to burning among O on Rh (with 0.44 of a layer, against the measured 0.5), and the mean absolute error was 0.18 eV (20% of the mean size) in rev-vdW-DF2, 0.33 (37%) in r²SCAN+rVV10, 0.18 (21%) in optB88-vdW and 0.27 (30%) in RPBE. These are too few for a pass.", "A lower arrangement may exist. A fragment that is no step's reactant has seldom had such a start.", "Of 161 random states and tops on covered faces, a search twice as long from another seed found one lower by over 0.1 eV for 29 (18%), by 1.12 eV at most, and only a higher one for 25. It found one for 1 of the 2 that had none.", "In 14 random cases with no spin in the narrower cells, VASP's r²SCAN+rVV10 gave the saddles' heights over their two ends within 0.008 eV of this program's on average (1.0% of their mean size), and 0.04 eV at worst."], "search": "The learned potential PET-MAD relaxed 72 starts, and then 32 changes to the lowest. Another learned potential relaxed the lowest again. DFT relaxed 4 of the proposed structures.", "reaction": "(CH3)3CNH2(g) → (CH3)3CNH2*", "its_energy_eV": {"covered": {"rev-vdW-DF2": -1.14, "r²SCAN+rVV10": -1.33, "optB88-vdW": -1.14, "RPBE": 0.79, "range": "2.12 eV, 193% of their mean size (0.19 eV without RPBE)", "signs": "differ, but only by RPBE's"}, "clean": {"rev-vdW-DF2": -1.57, "r²SCAN+rVV10": -1.83, "optB88-vdW": -1.62, "RPBE": -0.43}}, "rise_from_the_clean_face_eV": {"rev-vdW-DF2": 0.43, "r²SCAN+rVV10": 0.5, "optB88-vdW": 0.48, "RPBE": 1.21, "range": "0.78 eV, 119% of their mean size (0.07 eV without RPBE)", "signs": "agree"}, "in_rev-vdW-DF2": {"bonded": "N to 1 Ir", "bonded_on_the_clean_face": "N to 1 Ir", "bonds_to_the_slab_Å": {"N14–Ir(s)": [2.19]}, "own_bonds_Å": {"C1–C5": 1.54, "C5–C6": 1.52, "C5–C10": 1.52, "C5–N14": 1.51}, "bader_charge_e": 0.2, "bader_charges_e": {"C1": 0.01, "C5": 0.31, "C6": 0.01, "C10": 0.01, "N14": -0.93}, "work_function_eV": {"the_layer_alone": 4.14, "with_it": 3.83}, "wavenumbers_cm-1": "57 81 85 132 148 212 227 271 285 325 364 403 438 551 632 737 852 910 920 931 991 1005 1099 1110 1168 1239 1302 1345 1347 1374 1400 1408 1412 1429 1446 1452 1550 2851 2860 2932 2965 2969 2994 3004 3006 3015 3311 3370", "to_the_nearest_spectators_Å": ["H16–H(l) 1.78", "H15–H(l) 2.04", "H7–H(l) 2.10"], "structure_Å": "C1 0.00 0.00 4.49; H2 0.11 -0.66 5.36; H3 0.78 0.78 4.56; H4 -0.99 0.49 4.56; C5 0.13 -0.81 3.19; C6 -0.95 -1.87 3.13; H7 -1.95 -1.42 3.21; H8 -0.83 -2.58 3.97; H9 -0.90 -2.45 2.19; C10 1.52 -1.43 3.11; H11 1.69 -2.09 3.97; H12 1.63 -2.04 2.19; H13 2.31 -0.66 3.10; N14 -0.06 0.18 2.06; H15 -1.02 0.55 2.16; H16 0.56 0.98 2.23; Ir(s) 0.09 0.02 -0.11; H(l) 1.89 2.12 2.51; H(l) -1.27 2.53 2.56; H(l) -3.86 -1.94 2.48"}, "run_times": ["a search for a fragment's layers with the learned potential PET-MAD (152 atoms): 3,305 s on 16 vCPUs (AMD EPYC).", "anneals by molecular dynamics, and relaxations with a learned potential, and not DFT (120 atoms): 92 s on one shared H100.", "relaxations with a learned potential, and not DFT, 2 runs (120 to 136 atoms): 1 to 2 s each on one shared H100.", "rev-vdW-DF2 relaxation of a slab in our DFT code, 8 runs (120 to 136 atoms): 122 to 249 s each on 16 vCPUs (AMD EPYC, Intel Xeon).", "rev-vdW-DF2 single point on a slab in our DFT code, with a search for lower electronic states, 3 runs (120 to 136 atoms): 51 to 510 s each on 16 vCPUs (AMD EPYC).", "a search for a fragment's poses with the learned potential PET-MAD (112 atoms): 817 s on 16 vCPUs (AMD EPYC).", "a search for a fragment's poses among spectators with the learned potential PET-MAD (136 atoms): 556 s on 16 vCPUs (AMD EPYC).", "r²SCAN+rVV10 single point on a slab in our DFT code, with a search for lower electronic states, 2 runs (120 to 136 atoms): 239 to 862 s each on 16 vCPUs (AMD EPYC, Intel Xeon).", "optB88-vdW single point on a slab in our DFT code, with a search for lower electronic states, 2 runs (120 to 136 atoms): 82 to 108 s each on 16 vCPUs (AMD EPYC).", "RPBE single point on a slab in our DFT code, with a search for lower electronic states, 2 runs (120 to 136 atoms): 60 to 94 s each on 16 vCPUs (AMD EPYC, Intel Xeon).", "rev-vdW-DF2 force constants of an adsorbate by finite differences in our DFT code, 3 runs (136 atoms): 1,078 to 1,752 s each on 16 vCPUs (Intel Xeon)."]}